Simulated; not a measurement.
{"formula": "CdIn4As4S", "space_group": "R3m", "property": "Seebeck coefficient against doping and temperature", "of": {"carriers": "electrons"}, "method": {"name": "Boltzmann equation at a constant relaxation time, on HSE06's bands with spin–orbit coupling, as our own script fitted them to its levels and r²SCAN's", "program": "The DFT code and BoltzTraP2 26.3.1", "known_error": "In our tests on five undoped semimetals at 300 K, it had the wrong sign in two, and missed the measured coefficients by 8 to 79 μV/K, while it gave another, Fe₂VAl, a false gap of about 1 eV. In later tests with the DFT code on ScAs and WSi₂, whose bands overlap by over 1 eV, it had the right signs, and missed their small coefficients by up to 7 μV/K. In our tests on 16 doped crystals with gaps under 1 eV in r²SCAN, it missed 66 measured coefficients by 20 μV/K in the median, and nine in ten by under 70. Our checks add no k-points between the lines that a note describes, so a value can occasionally be off by several times what they show, above all where many bands cross near an edge, as in a supercell."}, "notes": ["The undoped values hang on the gap, and the coefficient above all on the assumption that electrons and holes have the same relaxation time. At 300 K they hold only for a perfect crystal, since a real one's defects can outnumber so few carriers.", "Each mass is that of one parabolic band with as many electrons and the same conductivity or Seebeck coefficient. Those are of the electrons alone, and count the undoped crystal's own among them.", "The values without an axis are for grains of all orientations side by side.", "While one sign of carrier conducts, the coefficient depends on how the relaxation time changes with energy, and not on its length. The second set of values has scattering in proportion to the density of states, which in doped crystals missed measurements by more, nearly always falling short, and sometimes had the wrong sign.", "The highest power factor is sought among the dopings of 10¹⁷ to 10²¹ per cm³ that give the coefficient the carriers' own sign, and leave the Fermi level within 0.5 eV of the gap.", "Doping only moves the Fermi level in the static crystal's bands, which is crude at 10²¹ per cm³. Phonon drag and polarons are left out, and whether the crystal can be so doped or so heated isn't calculated."], "caution": "Some of these results are doubtful; see the notes after them.", "values": {"net_doping_per_cm3": [1e+18, 1e+19, 1e+20, 1e+21], "seebeck_coefficient_microvolt_per_K": {"300 K": [-125, -40, null, null], "600 K": [-206, -80, null, null], "900 K": [-218, -116, null, null]}, "seebeck_coefficient_with_scattering_by_density_of_states_microvolt_per_K": {"300 K": [-74, -8, null, null], "600 K": [-141, -22, null, null], "900 K": [-166, -44, null, null]}, "seebeck_coefficient_by_axis_microvolt_per_K": {"a": {"300 K": [-124, -39, null, null], "600 K": [-204, -78, null, null], "900 K": [-206, -115, null, null]}, "c": {"300 K": [-127, -42, null, null], "600 K": [-212, -83, null, null], "900 K": [-247, -120, null, null]}}, "conductivity_over_relaxation_time_1e18_per_ohm_m_s": {"300 K": [0.5, 3.3, null, null], "600 K": [0.44, 3.2, null, null], "900 K": [0.53, 3.0, null, null]}, "conductivity_over_relaxation_time_by_axis_1e18_per_ohm_m_s": {"a": {"300 K": [0.54, 3.5, null, null], "600 K": [0.47, 3.3, null, null], "900 K": [0.57, 3.1, null, null]}, "c": {"300 K": [0.42, 3.0, null, null], "600 K": [0.38, 2.9, null, null], "900 K": [0.45, 2.7, null, null]}}, "undoped_seebeck_coefficient_microvolt_per_K": {"300 K": -461, "600 K": -275, "900 K": -205}, "undoped_seebeck_coefficient_with_scattering_by_density_of_states_microvolt_per_K": {"300 K": -643, "600 K": -318, "900 K": -212}, "undoped_seebeck_coefficient_by_axis_microvolt_per_K": {"a": {"300 K": -384, "600 K": -236, "900 K": -174}, "c": {"300 K": -704, "600 K": -391, "900 K": -291}}, "undoped_conductivity_over_relaxation_time_1e18_per_ohm_m_s": {"300 K": 0.0005, "600 K": 0.054, "900 K": 0.32}, "undoped_conductivity_over_relaxation_time_by_axis_1e18_per_ohm_m_s": {"a": {"300 K": 0.00057, "600 K": 0.061, "900 K": 0.35}, "c": {"300 K": 0.00036, "600 K": 0.041, "900 K": 0.25}}, "undoped_carriers_of_each_sign_per_cm3": {"300 K": 750000000000000.0, "600 K": 1e+17, "900 K": 7.4e+17}, "fermi_level_above_the_conduction_band_bottom_eV": {"300 K": [0.07, 0.27, null, null], "600 K": [0.03, 0.25, null, null], "900 K": [0.0, 0.23, null, null]}, "conductivity_mass_in_electron_masses": {"300 K": [0.056, 0.085, null, null], "600 K": [0.064, 0.089, null, null], "900 K": [0.075, 0.095, null, null]}, "seebeck_mass_in_electron_masses": {"300 K": [0.047, 0.062, null, null], "600 K": [0.052, 0.064, null, null], "900 K": [0.057, 0.067, null, null]}, "highest_power_factor_over_relaxation_time_1e10_W_per_m_K2_s": {"300 K": 0.78, "600 K": 2.2, "900 K": 4.0}, "doping_at_that_power_factor_per_cm3": {"300 K": 9e+17, "600 K": 3e+18, "900 K": 9e+18}, "seebeck_coefficient_at_that_power_factor_microvolt_per_K": {"300 K": -134, "600 K": -132, "900 K": -120}, "gap_of_these_bands_eV": 0.39}, "structure": {"cell": {"a": 4.275, "c": 52.262}, "sites": [["Cd", "3a", 0, 0, 0], ["In", "3a", 0, 0, 0.1996], ["In", "3a", 0, 0, 0.3983], ["In", "3a", 0, 0, 0.6003], ["In", "3a", 0, 0, 0.7988], ["As", "3a", 0, 0, 0.1489], ["As", "3a", 0, 0, 0.5496], ["As", "3a", 0, 0, 0.7481], ["As", "3a", 0, 0, 0.9504], ["S", "3a", 0, 0, 0.3504]], "relaxed_in": "r²SCAN+rVV10", "starting_structure": "a calculated one from the Materials Project"}, "ground_state": {"method": "r²SCAN+rVV10", "program": "dft", "energy_above_hull_meV_per_atom": 13, "magnetic_order": "none"}, "notes_on_the_results": {"notes": ["The bands are r²SCAN's, corrected by a fit to HSE06's own levels at 34 k-points. Near the edges the fit misses a point that is left out of it by about 5 meV, on average.", "The bands have a gap of 0.39 eV, against a gap of 0.09 eV in r²SCAN with spin–orbit coupling. HSE06 was made self-consistent on a thin k-mesh, which can widen a narrow gap by about 0.05 eV.", "The sums count the calculated bands' states within 1.2 eV of the band edges, with BoltzTraP2's limit on the Fermi function's argument (fd._FD_XMAX) set to 60. For the second set, our script finds the mean squared velocity at each energy in bins of 0.005 meV, on up to eight randomly shifted k-meshes.", "BoltzTraP2 interpolated the bands from 403 k-points that symmetry leaves distinct, and misses further points near the edges by about 1 meV. The crystal's lattice planes lie up to 17.4 Å apart, so each k-point near a band edge was put on a line of 16 across the zone, at right angles to those planes. As a check, the sums were repeated with lines of half as many, and with a Fourier series that is smoother from one line to the next, each time with other random shifts. That changes the given tables of Seebeck coefficients and conductivities by 2% or less, with a coefficient's size taken as at least 86 μV/K and at most 500.", "The undoped crystal's own electrons and holes change the coefficient by 10 μV/K or more up to 10¹⁸ per cm³ at 900 K, and the second set's often at heavier doping and lower temperature too. Those values hang on the gap, and on giving electrons and holes the same relaxation time.", "A null Seebeck coefficient at one doping is where the Fermi level would lie over 0.5 eV beyond the gap, which wasn't calculated.", "The remaining notes are on the crystal's structure and ground state.", "In r²SCAN+rVV10, a gap as narrow as this crystal's is often half the real one, or less."]}, "run_times": {"this_property": ["r²SCAN single point, 2 runs (10 atoms): 8 s (49 k-points) and 16 s (169 k-points) on 4 vCPUs (AMD EPYC).", "r²SCAN single point with band energies, 3 runs (10 atoms, 100 k-points): from 12 s (bands at 8 k-points) to 32 s (bands at 55 k-points) on 4 vCPUs (AMD EPYC), summing to 56 s.", "r²SCAN+SOC single point with band energies, 10 runs (10 atoms, 100 k-points): from 16 s (bands at 6 k-points) to 2.0 min (bands at 85 k-points) on 16 vCPUs, summing to 8.5 min.", "Gaussian-process model of a hybrid's correction to the bands, 3 runs: 2 s each on 4 vCPUs (AMD EPYC), summing to 6 s.", "HSE06+SOC single point with band energies, 2 runs (10 atoms, 16 k-points, light settings): 4.2 min (bands at 12 k-points) and 6.8 min (bands at 18 k-points) on 16 vCPUs (AMD EPYC).", "BoltzTraP2, band interpolation and Boltzmann transport, 3 runs (10 atoms, 22 bands): from 29 s to 36 s (both of those: 403 irreducible k-points) on 4 vCPUs (AMD EPYC), summing to 1.7 min.", "Together these used 5.4 vCPU-hours."]}}